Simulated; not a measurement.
{"formula": "WOCl4", "space_group": "I4", "property": "relaxed structure and ground state", "method": {"name": "rVV10", "program": "VASP 6.6.1", "in_general": "The crystal is relaxed with density functional theory in VASP, a plane-wave PAW code, using rVV10, a nonlocal van der Waals functional, with spin. DFT starts from a learned potential's guess (PET-MAD or PET-OMat) where that lies near the starting structure, and from the starting structure too where the guess goes far. A few collinear magnetic orders are tried wherever a moment survives, and the relaxation keeps the starting symmetry unless such an order lowers it. All this is at 0 K, for perfectly ordered crystals, without zero-point energy, spin–orbit coupling or a Hubbard U. VASP gives the energies, forces and stresses, and our own optimiser moves the atoms and the cell, with the stress corrected for the finite cutoff."}, "structure": {"cell": {"a": 8.393, "c": 3.933}, "sites": [["W", "2a", 0, 0, 0], ["O", "2a", 0, 0, 0.4489], ["Cl", "8c", 0.072, 0.7348, 0.93]], "relaxed_in": "rVV10", "starting_structure": "a measured one from the Crystallography Open Database", "before_relaxation": {"space_group": "I4", "cell": {"a": 8.48, "c": 3.995}, "sites": [["W", "2a", 0, 0, 0], ["O", "2a", 0, 0, 0.455], ["Cl", "8c", 0.0669, 0.7416, 0.9211]]}}, "values": {"volume_Å3_per_atom": 23.09, "density_g_per_cm3": 4.09, "formation_energy_eV_per_atom": -1.408, "band_gap_eV": 1.81, "least_direct_gap_eV": 1.88, "magnetic_order": "none"}, "measured": ["Measured at an unlisted temperature: a = 8.480 Å and c = 3.995 Å (Hess and Hartung, Zeitschrift für anorganische und allgemeine Chemie 344, 157, 1966; COD 1537407). The relaxed volume is 3.6% smaller. In the measured cell, the relaxed fractional coordinates put every atom within 0.08 Å of its measured place."], "notes_on_the_results": {"notes": ["Relaxed WOCl₄: space group I4, 6 atoms in the primitive cell, 23.09 Å³ per atom, 4.09 g/cm³", "Neighbours: W has 2 O at 1.77 and 2.17 Å and 4 Cl at 2.32 Å [WO₂Cl₄ octahedron, uneven bonds, angles 83 to 97°]. O has 2 W at 1.77 and 2.17 Å (180° apart). Cl has 1 W at 2.32 Å. The shortest W–W distance is 3.93 Å.", "The strongest bonds, judged by their lengths, form chains, and the shortest contact between those is Cl–Cl at 3.52 Å.", "Formation energy: −1.408 eV per atom, from bcc W (space group Im-3m), O₂ molecules and Cl₂ molecules.", "Magnetism: no moments survive from a start with parallel spins.", "Band gap (rVV10): 1.81 eV, indirect, from a point near k = (0.01, 0.62, 0) to Γ. The least direct gap is 1.88 eV, at Γ. Here k is in the reciprocal axes of the conventional cell."]}, "run_times": {"this_calculation": ["VASP, rVV10 single point (6 atoms, 45 k-points, spin-polarised, light settings): 38 s on 16 vCPUs (Intel Xeon).", "The learned potential PET-OMat, finite-difference Hessian to precondition DFT's relaxation, 2 runs (6 atoms): 11 s each on 4 vCPUs (AMD EPYC).", "VASP, rVV10 relaxation, 2 runs (6 atoms): 79 s (160 k-points, 3 steps) and 3.1 min (45 k-points, 8 steps) on 16 vCPUs (AMD EPYC).", "VASP, rVV10 single point with band energies (6 atoms, 81 k-points, bands at 113 k-points): 54 s on 16 vCPUs (Intel Xeon).", "Together these used 97 vCPU-minutes."]}}